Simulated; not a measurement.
{"formula": "RbNaSrCl4", "space_group": "P2_1/m", "property": "relaxed structure and formation energy", "method": {"name": "r²SCAN+rVV10", "program": "dft"}, "notes": ["A learned potential took the relaxation's first steps, and DFT finished it. No distortion of lower symmetry was looked for, except any that an order of spins or orbitals brings, so the crystal may be unstable against one.", "The hull is built from a list of measured and predicted phases of these elements, in the same method. Most of those were relaxed by a learned potential and then loosely by DFT, which in a few left the potential's cell as it was.", "A label such as Cl1 counts that element's sites, in the structure's order.", "The formation energy is relative to bcc Rb, bcc Na, fcc Sr (ferromagnetic in r²SCAN+rVV10, unlike the real metal; the moments lower that metal by about 8 meV per Sr atom) and Cl₂ molecules.", "Our list of phases has no other structure of this formula, so none was compared.", "The gap of a halide in r²SCAN+rVV10 is typically 25 to 35% too narrow, by our tests."], "structure": {"cell": {"a": 7.333, "b": 6.976, "c": 8.512, "beta": 101.67}, "sites": [["Rb", "2e", 0.1462, 0.25, 0.0742], ["Na", "2e", 0.38, 0.25, 0.7095], ["Sr", "2e", 0.8169, 0.25, 0.5428], ["Cl", "2e", 0.4211, 0.25, 0.412], ["Cl", "2e", 0.7238, 0.25, 0.8588], ["Cl", "4f", 0.1112, -0.0015, 0.7142]], "relaxed_in": "r²SCAN+rVV10", "before_relaxation": {"source": "a calculated one from the Alexandria database", "space_group": "P2_1/m", "cell": {"a": 7.578, "b": 7.362, "c": 8.717, "beta": 103.12}, "sites": [["Rb", "2e", 0.1327, 0.25, 0.0873], ["Na", "2e", 0.3884, 0.25, 0.7018], ["Sr", "2e", 0.8323, 0.25, 0.5398], ["Cl", "2e", 0.4425, 0.25, 0.4094], ["Cl", "2e", 0.7346, 0.25, 0.842], ["Cl", "4f", 0.121, 0.004, 0.7087]]}}, "values": {"formation_energy_eV_per_atom": -2.436, "energy_above_hull_meV_per_atom": 100, "cohesive_energy_eV_per_atom": 3.74, "band_gap_eV": 5.29, "gap_is_direct": true, "least_direct_gap_eV": 5.29, "density_g_per_cm3": 2.63, "volume_Å3_per_atom": 30.46, "magnetic_order": "none", "dimensions_of_bonding": 3, "is_polar": false, "nearest_neighbours_Å": {"Na–Cl": 2.58, "Sr–Cl": 2.89, "Rb–Cl": 3.16}, "neighbours": {"Rb": "8 Cl at 3.16 to 3.63 Å", "Na": "4 Cl (1 at 2.58, 1 at 2.61 and 2 at 2.65 Å) [NaCl₄, with angles of 83, 101, 104 and 130°]", "Sr": "6 Cl at 2.89 to 2.93 Å [SrCl₆ trigonal prism]", "Cl1": "1 Na at 2.61 Å, 1 Sr at 2.89 Å and 1 Rb at 3.16 Å", "Cl2": "1 Na at 2.58 Å, 1 Sr at 2.91 Å and 3 Rb (1 at 3.26 and 2 at 3.63 Å)", "Cl3": "1 Na at 2.65 Å, 2 Sr at 2.92 and 2.93 Å and 2 Rb at 3.35 and 3.49 Å"}, "shortest_distances_of_other_pairs_Å": {"Na–Sr": 3.76, "Rb–Na": 3.84}, "lowest_mixture_of_other_formulas": [{"formula": "RbSr2Cl5", "space_group": "P2_1/c", "share_of_atoms": 0.571, "formation_energy_eV_per_atom": -2.795, "structure_is_from": "the Materials Project"}, {"formula": "NaCl", "space_group": "Fm-3m", "share_of_atoms": 0.286, "formation_energy_eV_per_atom": -2.147, "structure_is_from": "the Materials Project"}, {"formula": "RbCl", "space_group": "Pm-3m", "share_of_atoms": 0.143, "formation_energy_eV_per_atom": -2.282, "structure_is_from": "the Materials Project"}], "energy_above_that_mixture_meV_per_atom": 100}, "notes_on_the_results": {"notes": ["Through its 4 Cl, Na shares edges with 2 Sr, and corners with 2 Sr. Through its 6 Cl, Sr shares edges with 2 Na and 2 Sr, and corners with 2 Na. That count leaves out Rb.", "The RbCl in the mixture lies 5 meV per atom below its usual form, which is in space group Fm-3m (COD 9009736).", "No moments survive from a start with parallel spins.", "The band gap is direct, at Γ."], "on_the_method": {"known_error": "On compounds with a large volume per atom in our tests, it missed measured formation enthalpies by 0.06 eV per atom and volumes by 1.7% on average. Its competing phases and elements may have used any of our builds. Put on one zero, their energies agreed within 0.13 meV per atom in nine of ten, but about one magnetic run in fifty ended in another state."}}, "run_times": {"relaxation_and_ground_state": ["The learned potential PET-MAD, first guess at the structure, which DFT may not use (14 atoms): 15 s on 4 vCPUs (AMD EPYC).", "r²SCAN+rVV10 single point (14 atoms, 24 k-points, spin-polarised): 20 s on 4 vCPUs (Intel Xeon).", "r²SCAN+rVV10 single point (14 atoms, 90 k-points): 8 s on 16 vCPUs (Intel Xeon).", "r²SCAN+rVV10 relaxation (14 atoms, 24 k-points, 6 steps): 15 s on 16 vCPUs (Intel Xeon).", "r²SCAN+rVV10 single point with band energies (14 atoms, 24 k-points, bands at 73 k-points): 9 s on 16 vCPUs (Intel Xeon).", "r²SCAN+rVV10 single point with band energies (14 atoms, 24 k-points, bands at 5 k-points): 12 s on 4 vCPUs (Intel Xeon).", "Together these used 12 vCPU-minutes."]}}